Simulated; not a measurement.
{"material": "amorphous Zr₆₂Ni₂₁Ta₁₇", "family": "amorphous metals", "design": {"base": "Zr", "second": "Ta", "second_percent": 17, "third": "Ni", "third_percent": 21, "fourth": null, "fourth_percent": 0}, "nominal_atomic_percent": {"Ni": 21.0, "Ta": 17.0, "Zr": 62.0}, "method": "The learned potential PET-MAD-S 1.6 cooled 6 melts of about 100 atoms (starting temperature 2100 to 2300 K) at 16 to 18 K/ps, with its pressure corrected to DFT's, to 45% of their starting temperature, and then to 300 K in a few ps. r²SCAN then relaxed each glass's atoms and volume at 0 K. So fast a quench leaves more disorder than a real glass has, and the composition may really crystallise or unmix. VASP then calculated the cells in r²SCAN at one k-point, without spin. A cell counts as relaxed if no force is over 0.15 eV/Å. For the moduli, our DFT code relaxed the atoms of each cell further, to a tolerance of 0.01 eV/Å, in r²SCAN at one k-point, at VASP's volume and with spin treated as in VASP. In the cells that gave moduli, no atom moved by more than 0.05 Å. Our DFT code then relaxed the atoms again under each of six strains, at ±1%. A cell gives no moduli if an atom then moves by over 0.15 Å. The cells that stay elastic may be stiffer than the others. One k-point is coarse for a metal, so a finer mesh could move the moduli either way. The moduli are Voigt's averages, an upper bound. Neighbours are counted within the mean of their solid-angle shells, and their means are over the atoms. The mean bond length averages each kind of bond's median. The formation energy is from the elements' crystals and molecules, whose runs had their own cutoff and k-meshes, with no correction.", "check_against_measurements": {"summary": "Against measurements on amorphous metals, this method's mean error, and its root-mean-square error in a change, were: density 3% high and 9% (31 cases); Young's modulus 9% low and 17% (58 cases, and 2 with no value). Over amorphous materials of all sorts, they were 1% high and 2% for 50 bond lengths, and 1% high and 13% for 53 coordination numbers. No formation energy or thermal conductivity was compared. Magnetisations were compared almost only for alloys rich in Fe, Co and Ni. The spins start parallel, so a dilute alloy can keep a moment here and really be no ferromagnet, as Co₄₅Y₅₅ did, with 0.12 T. Moduli for which DFT relaxed the atoms under strain, as here, weren't compared with measurements. In those that were, a learned potential proposed how the atoms shift, which relaxes them less fully, and so gives stiffer values. So this record's method is probably further below measured moduli, on average, than that comparison shows.", "properties": {"density": {"bar": "missed, with an error in a change of 9%, against a bar of 5.5% and 80% for predicting no change", "least_change_taken_as_resolved": "10%"}, "Young's modulus": {"bar": "unchecked", "least_change_taken_as_resolved": "22%"}}}, "density_g_per_cm3": {"mean": 8.438, "standard_error": 0.022, "cells": 6}, "youngs_modulus_gpa": {"mean": 62.019, "standard_error": 2.53, "cells": 4}, "mean_coordination": {"mean": 12.398, "standard_error": 0.049, "cells": 6}, "mean_bond_length_angstrom": {"mean": 3.037, "standard_error": 0.003, "cells": 6}, "formation_energy_ev_per_atom": {"mean": -0.042, "standard_error": 0.007, "cells": 6}, "reuss_lower_bound_on_youngs_modulus_gpa": 57.47, "neighbours": {"Ni": {"Ni": {"number": 1.15, "median_distance_angstrom": 2.596}, "Ta": {"number": 1.252, "median_distance_angstrom": 2.687}, "Zr": {"number": 7.638, "median_distance_angstrom": 2.773}}, "Ta": {"Ni": {"number": 1.559, "median_distance_angstrom": 2.687}, "Ta": {"number": 2.02, "median_distance_angstrom": 2.886}, "Zr": {"number": 8.598, "median_distance_angstrom": 3.084}}, "Zr": {"Ni": {"number": 2.594, "median_distance_angstrom": 2.773}, "Ta": {"number": 2.345, "median_distance_angstrom": 3.084}, "Zr": {"number": 8.321, "median_distance_angstrom": 3.241}}}, "notes_on_the_results": {"remarks": ["Cell 1 gave no elastic constants. An atom moved by over 0.15 Å under a strain of 1%, which doesn't count as elastic.", "Cell 6 gave no elastic constants. An atom moved by over 0.15 Å under a strain of 1%, which doesn't count as elastic."]}, "run_times": ["tight r²SCAN relaxation in our DFT code, 6 runs (98 to 105 atoms): 73 to 195 s each on 16 vCPUs (AMD EPYC, Intel Xeon).", "r²SCAN relaxations in our DFT code at a strain of each sign, 27 runs (98 to 105 atoms): 107 to 410 s each on 16 vCPUs (AMD EPYC, Intel Xeon)."]}